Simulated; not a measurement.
{"formula": "PaPu6O12", "space_group": "R-3", "property": "relaxed structure and formation energy", "method": {"name": "r²SCAN+U (U = 1 eV on Pu)", "program": "dft", "known_error": "On 18 oxides and halides of Np and Pu in our tests, each left out of the fit of its elements' energies, it missed measured formation enthalpies by 0.04 eV per atom on average, but, partly against estimated enthalpies, it put some halides 0.05 to 0.27 too low. Its competing phases and elements may have used any of our builds. Put on one zero, their energies agreed within 0.13 meV per atom in nine of ten, but about one magnetic run in fifty ended in another state."}, "notes": ["A learned potential took the relaxation's first steps, and DFT finished it. No distortion of lower symmetry was looked for, except any that an order of spins or orbitals brings, so the crystal may be unstable against one.", "The values with spin–orbit coupling rest on a further run, with no atom moved and the spins started along c. All the others leave it out.", "The hull is built from a list of measured and predicted phases of these elements, in the same method. Most of those were relaxed by a learned potential and then loosely by DFT, which in a few left the potential's cell as it was.", "The energies of the metals with a U, and of O₂, F₂ and Cl₂, each have a shift that is fitted to measured formation enthalpies.", "The density takes Pu's mass number as 244.", "The states at the Fermi level are averaged over about 0.1 eV.", "A label such as O1 counts that element's sites, in the structure's order.", "The formation energy is relative to tetragonal Pa, Pu's fitted energy and O₂'s fitted energy.", "Our list of phases has no other structure of this formula, so none was compared.", "Few compounds of Pa have been made, so a missing competing phase is likelier than usual.", "The moments on plutonium are the spins alone, without the orbital moment, which opposes the spin and is usually as large or larger. The real moments on plutonium, and their order, may be quite different, or they may vanish. With five 5f electrons plutonium's real moment is about 1 μB at most, and with six it is zero, so a larger spin here doesn't mean a larger real moment.", "Protactinium and plutonium have no stable isotopes, so this crystal is radioactive.", "The formation energy isn't corrected for spin–orbit coupling.", "r²SCAN+U can choose the wrong magnetic order, or give one to a crystal that really has none."], "caution": "Some of these results are doubtful; see the notes after them.", "structure": {"cell": {"a": 10.262, "c": 9.671}, "sites": [["Pa", "3a", 0, 0, 0], ["Pu", "18f", 0.0444, 0.2533, 0.6504], ["O", "18f", 0.0349, 0.2237, 0.4008], ["O", "18f", 0.0396, 0.2031, 0.891]], "relaxed_in": "r²SCAN+U (U = 1 eV on Pu)", "before_relaxation": {"source": "a calculated one from the Alexandria database", "space_group": "R-3", "cell": {"a": 10.203, "c": 9.548}, "sites": [["Pa", "3a", 0, 0, 0], ["Pu", "18f", 0.0432, 0.2515, 0.6509], ["O", "18f", 0.0342, 0.2227, 0.3996], ["O", "18f", 0.0405, 0.2076, 0.8924]]}}, "values": {"formation_energy_eV_per_atom": -3.674, "energy_above_hull_meV_per_atom": 1, "band_gap_eV": 0.0, "states_at_fermi_level_per_eV_per_atom": 0.63, "unenhanced_sommerfeld_coefficient_mJ_per_K2_per_mol_of_atoms": 1.49, "density_g_per_cm3": 10.66, "volume_Å3_per_atom": 15.47, "magnetic_order": "ferromagnetic", "kind_of_order_is_decided_in_this_method": true, "net_moment_μB_per_formula_unit": 29.0, "band_gap_with_spin_orbit_eV": 0.0, "states_at_fermi_level_with_spin_orbit_per_eV_per_atom": 0.76, "dimensions_of_bonding": 3, "is_polar": false, "nearest_neighbours_Å": {"Pa–O": 2.19, "Pu–O": 2.3}, "neighbours": {"Pa": "6 O at 2.19 Å [PaO₆ octahedron, angles 81 to 99°]", "Pu": "7 O at 2.30 to 2.67 Å", "O1": "4 Pu at 2.30 to 2.43 Å", "O2": "1 Pa at 2.19 Å and 3 Pu (1 at 2.38, 1 at 2.43 and 1 at 2.67 Å)"}, "shortest_distances_of_other_pairs_Å": {"Pu–Pu": 3.76, "Pa–Pu": 3.77}, "lowest_mixture_of_other_formulas": [{"formula": "Pu2O3", "space_group": "Ia-3", "share_of_atoms": 0.526, "formation_energy_eV_per_atom": -3.512, "structure_is_from": "the Materials Project"}, {"formula": "PaPu2O6", "space_group": "Immm", "share_of_atoms": 0.474, "formation_energy_eV_per_atom": -3.856, "structure_is_from": "Alexandria"}], "energy_above_that_mixture_meV_per_atom": 1}, "notes_on_the_results": {"notes": ["Through its 6 O, Pa shares edges with 6 Pu, and corners with 6 Pu. Through its 7 O, Pu shares edges with 1 Pa and 8 Pu, and corners with 1 Pa and 2 Pu.", "The relaxed crystal is itself among the listed phases, one from Alexandria.", "An order of the f orbitals shifts atoms by up to 0.03 Å, which is averaged out in the structure that is given. Before that averaging, half of Pu has 7 O at 2.31 to 2.66 Å and half has 7 O at 2.28 to 2.69 Å.", "Occupations of the f shells' natural orbitals, out of 1 for each spin, with U = 1 eV on Pu: half of Pu, majority 0.99 × 2, 0.98 × 2, 0.91, 0.11, 0.06 and minority 0.07, 0.04, 0.03, 0.02 × 3, 0.01; half of Pu, majority 0.99 × 3, 0.98, 0.75, 0.13, 0.08 and minority 0.08, 0.04, 0.03 × 2, 0.02 × 2, 0.01. These 5f orbitals are found without spin–orbit coupling, which would mix them, so the real states are combinations of them.", "The electrons with a U may settle in several states, and this is the lowest that a search found in this cell. The orbitals with a U have less symmetry than the starting structure, and the atoms were free to follow.", "Its Fermi level lies less than 0.1 eV below a gap of about 0.8 eV, with 1 hole between them for every 19 atoms. r²SCAN puts the filled 5f levels of protactinium too high and the empty ones too low, which can close a gap, and then makes its magnetic order unreliable. Such salts are usually insulators, so the real crystal may well have a gap."]}, "run_times": {"relaxation_and_ground_state": ["The learned potential PET-OMat, first guess at the structure, which DFT may not use (19 atoms): 7 s on 4 vCPUs (AMD EPYC).", "r²SCAN+U single point, 6 runs (19 atoms, spin-polarised): from 75 s (3×3×3 k-mesh, light settings) to 5.7 min (54 k-points) on 4 vCPUs (Intel Xeon), summing to 21 min.", "r²SCAN+U single point, 10 runs (spin-polarised, light settings): from 55 s (19 atoms, 100 k-points) to 9.2 min (38 atoms, 56 k-points) on 16 vCPUs, summing to 37 min.", "r²SCAN+U single point (38 atoms, 160 k-points, spin-polarised): 38 min on 32 vCPUs (Intel Xeon).", "r²SCAN+U search for the lowest filling of the orbitals, 3 runs (19 atoms, 3×3×3 k-mesh, spin-polarised, light settings): 1.9 to 26 min each on 4 vCPUs (Intel Xeon), summing to 34 min.", "r²SCAN+U relaxation, 4 runs (19 atoms, spin-polarised): from 3.8 min (162 k-points, 2 steps) to 18 min (162 k-points, 8 steps) on 16 vCPUs (Intel Xeon), summing to 46 min.", "r²SCAN+U relaxation, with its SCF unconverged (38 atoms, 160 k-points, spin-polarised): 36 min on 32 vCPUs (Intel Xeon).", "r²SCAN+U relaxation, out of memory (38 atoms, 160 k-points, spin-polarised): 9 s on 32 vCPUs (Intel Xeon).", "r²SCAN+U relaxation, unfinished (38 atoms, 160 k-points, spin-polarised): 5.0 h on 32 vCPUs (Intel Xeon).", "r²SCAN+U single point with band energies, 2 runs (19 atoms, 320 k-points, spin-polarised): 5.1 min (bands at 34 k-points) and 6.2 min (bands at 138 k-points) on 16 vCPUs (Intel Xeon).", "r²SCAN+U single point with density of states (19 atoms, 81 k-points, 648-point k-mesh for the density of states, spin-polarised): 3.3 min on 16 vCPUs (Intel Xeon).", "r²SCAN+U+SOC single point with density of states (19 atoms, 81 k-points, 648-point k-mesh for the density of states): 17 min on 32 vCPUs (Intel Xeon).", "Together these used 238 vCPU-hours."]}}